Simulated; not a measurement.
{"formula": "Hf2ZrFe4Si4", "space_group": "Immm", "property": "plasma frequency and Fermi velocity", "method": {"name": "r²SCAN", "program": "The DFT code and BoltzTraP2 26.3.1", "known_error": "In our tests on 28 metals, its plasma frequencies missed the measured ones by 13% in the median and were mostly too high, most of all in the magnets Fe and FeSn, at 1.7 and 2.6 times the measured."}, "notes": ["BoltzTraP2 interpolated the bands from 2576 irreducible k-points. The sums over the Fermi surface are at 300 K, without spin–orbit coupling. The plasma frequency is Drude's, unscreened. All electrons are taken to have one mean free path λ, which isn't calculated. Correlations that make electrons heavier are left out.", "These are the figures of the magnetic order that is given, and can change much with that order.", "The remaining notes are on the crystal's structure and ground state.", "r²SCAN puts the magnetic metals Cr, Fe and Co too low in energy beside many of their compounds, so one that has been made can seem unstable, most of all where that element is among its competing phases.", "r²SCAN can give a metal moments that are too large, or that the real one lacks, and can choose the wrong order."], "caution": "The crystal's structure or ground state is in some doubt; see the notes after the results.", "structure": {"cell": {"a": 3.654, "b": 6.771, "c": 12.94}, "sites": [["Hf", "4i", 0, 0, 0.3767], ["Zr", "2b", 0, 0.5, 0.5], ["Fe", "8l", 0, 0.202, 0.1753], ["Si", "4g", 0, 0.3103, 0], ["Si", "4j", 0.5, 0, 0.2192]], "relaxed_in": "r²SCAN", "starting_structure": "a calculated one from the Open Quantum Materials Database"}, "values": {"plasma_frequency_eV": 2.32, "rms_fermi_velocity_1e5_m_per_s": 2.61, "resistivity_times_mean_free_path_1e-16_ohm_m2": 25.8, "lowest_plasma_frequency_eV": 1.95, "highest_plasma_frequency_eV": 2.53, "resistivity_times_mean_free_path_along_best_axis_1e-16_ohm_m2": 22.2, "resistivity_times_mean_free_path_along_worst_axis_1e-16_ohm_m2": 33.6}, "ground_state": {"method": "r²SCAN", "program": "dft", "energy_above_hull_meV_per_atom": 27, "magnetic_order": "antiferromagnetic", "kind_of_order_is_decided_in_this_method": false}, "notes_on_the_results": {"notes": ["The plasma frequency is 2.53 eV along b, 2.44 along a and 1.95 along c, with a root mean square of 2.32. On their own k-mesh, these sums have 0.44 states per eV and atom at the Fermi level.", "The resistivity times λ is 22.2 × 10⁻¹⁶ Ω m² along b, 24.2 along a and 33.6 along c, with a harmonic mean of 25.8.", "The remaining notes are on the crystal's structure and ground state.", "The magnetic order is undecided, since the lowest states are too close to rank with confidence.", "Against the structure on which the magnetic orders were first compared, the lowest one's relaxation strains the crystal by up to 2.6%."]}, "run_times": {"this_property": ["r²SCAN single point with band energies, 11 runs (11 atoms, 648 k-points, spin-polarised): from 37 s to 51 s (both of those: bands at 320 k-points) on 16 vCPUs (AMD EPYC), summing to 8.3 min.", "BoltzTraP2, band interpolation and Boltzmann transport, 4 runs (11 atoms, 10 bands): from 5 s (152 irreducible k-points) to 36 s (2,576 irreducible k-points) on 4 vCPUs (AMD EPYC), summing to 55 s.", "Together these used 2.3 vCPU-hours."]}}